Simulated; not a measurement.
{"formula": "Sr2GaAl", "space_group": "P2_1/m", "property": "optical response and colour of a metal", "method": {"name": "r²SCAN", "program": "dft", "known_error": "In our tests on 21 metals, its reflectance near 633 nm missed the measured one by 4 percentage points in the median, but by 19 to 28 in copper, TiN and AuAl₂, and in an earlier test by 38 in VN."}, "notes": ["The spectrum is that of independent particles, without local fields or spin–orbit coupling. The free electrons' damping isn't calculated, but taken as 0.1 eV. The transitions between bands are smeared by 0.1 eV, and their lifetimes, which would smooth peaks and dips, are left out.", "A reflectance is a flat surface's at normal incidence, and the colour is that of its mirror reflection in daylight. They and ε are means over polarisations. The film is free-standing and has that mean ε, and the sunlight is AM1.5G. The sphere is far smaller than the wavelength, and a value for a range is a mean over photon energy.", "The lowest plasmon is taken as the first energy at which ε₁ rises through zero with an ε₂ under 2, or under 5 if that zero is sharp. The strongest peak of energy loss can lie far higher. Over 8 eV ε₁ often grazes zero, so the plasmon can be many eV wide, and another zero could have counted. Its energy hasn't been tested against measurement."], "values": {"unscreened_plasma_energy_of_free_electrons_eV": 2.91, "least_unscreened_plasma_energy_over_polarisations_eV": 2.3, "polarisation_of_plasmon_and_onset": "in the direction in which the crystal conducts best", "lowest_plasmon_eV": 10.3, "interband_onset_eV": null, "reflectance_percent": {"450 nm": 42, "550 nm": 45, "633 nm": 45, "650 nm": 45}, "permittivity_at_633_nm": {"ε1": -0.41, "ε2": 11}, "interband_ε2": {"0.5 eV": 24, "0.75 eV": 17, "1 eV": 16, "1.25 eV": 21, "1.5 eV": 16, "2 eV": 11, "3 eV": 6.8, "5 eV": 5.4}, "plasmonic_quality_−ε1/ε2_at_633_nm": 0.04, "colour_CIELAB": {"L*": 73, "a*": -1, "b*": 4, "C*": 4}, "sunlight_absorbed_by_an_opaque_piece_percent": 52, "daylight_through_a_10_nm_film_percent": 39, "width_of_hyperbolic_range_eV": 0.0, "absorption_of_a_small_sphere_in_water_um2_per_um3": {"400 to 700 nm": 24, "700 to 1350 nm": 7.9}, "mean_interband_ε2_from_800_to_2500_nm": 18}, "structure": {"cell": {"a": 6.452, "b": 4.462, "c": 9.446, "beta": 106.98}, "sites": [["Sr", "2e", 0.2088, 0.25, 0.4261], ["Sr", "2e", 0.7173, 0.25, 0.9318], ["Ga", "2e", 0.1666, 0.25, 0.7787], ["Al", "2e", 0.6651, 0.25, 0.2773]], "relaxed_in": "r²SCAN", "starting_structure": "a calculated one from the Alexandria database"}, "ground_state": {"method": "r²SCAN", "program": "dft", "energy_above_hull_meV_per_atom": 34, "magnetic_order": "none"}, "notes_on_the_results": {"notes": ["The free electrons' plasma energy is 2.91 eV (3.5 along b, 2.8 at 40° from c and 2.3 at 23° from a). The plasmon is given for light polarised in the direction in which the crystal conducts best. That polarisation's ε₁ first rises through zero at 0.67 eV, but with an ε₂ of 24 that is too damped to count as a plasmon. The lowest zero that is sharp, or has little loss, is the plasmon at 10.30 eV.", "Up to 8 eV, the mean ε₂ of the transitions between bands has a local peak of 21 at 1.3 eV. For light polarised in the direction in which the crystal conducts best, the ε₂ of the transitions between bands is already over 1 at 0.3 eV, the lowest energy that is looked at, so no onset is given. A clear window, in which it stays under 1 just above the plasmon, is looked for only where the plasmon lies under 5 eV.", "At 633 nm, by axis, ε is −3.7 + 14i at 22° from a, −1.7 + 12i along b and 4.2 + 8.3i at 39° from c. Depending on the polarisation, the reflectance runs from 33 to 54%, a contrast of 21 points.", "The absorption of a small sphere of it in water has no strong, clear peak between 0.5 and 5 eV, but rises to 99 μm² per μm³ by 5 eV. The sphere's plasmon needs ε₁ near −3.5 and a small ε₂.", "From 1.18 eV to 4.88 eV, ε₁ is negative for one polarisation and positive for another, and that is the widest of several such stretches. But to count as hyperbolic it has to be larger in size than ε₂ in both, and no such range is 0.05 eV wide. Within that stretch it comes nearest at 3.08 eV, where ε is −5.3 + 6.5i along b and 4.0 + 5.7i at 39° from c."]}, "run_times": {"this_property": ["r²SCAN single point with independent-particle optics (8 atoms, 240 k-points, 120-point k-mesh for the optics, 128 bands, k·p interpolation between the k-points): 1.9 min on 4 vCPUs (AMD EPYC)."]}}